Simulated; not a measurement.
{"formula": "Y2Cr3O12", "space_group": "Pba2", "property": "relaxed structure and formation energy", "method": {"name": "r²SCAN", "program": "dft", "known_error": "On oxides and halides in our tests, it missed measured formation enthalpies by 0.07 eV per atom and volumes by 1% on average. Its competing phases and elements may have used any of our builds. Put on one zero, their energies agreed within 0.13 meV per atom in nine of ten, but about one magnetic run in fifty ended in another state."}, "notes": ["The hull is built from a list of measured and predicted phases of these elements, in the same method. Most of those were relaxed by a learned potential and then loosely by DFT, which in a few left the potential's cell as it was.", "In our tests the cohesive energies of 22 transition metals missed by 0.4 eV per atom on average, and a compound carries its elements' errors in proportion.", "A label such as Y1 counts that element's sites, in the structure's order.", "The gap in r²SCAN is typically 20 to 30% too narrow, by our tests."], "values": {"formation_energy_eV_per_atom": -2.49, "energy_above_hull_meV_per_atom": 0, "cohesive_energy_eV_per_atom": 5.6, "band_gap_eV": 2.42, "gap_is_direct": false, "least_direct_gap_eV": 2.44, "density_g_per_cm3": 3.39, "volume_Å3_per_atom": 15.17, "magnetic_order": "none", "dimensions_of_bonding": 3, "is_polar": true, "nearest_neighbours_Å": {"Cr–O": 1.62, "Y–O": 2.23}, "neighbours": {"Y1 and Y2": "7 O at 2.23 to 2.39 Å", "Cr1, Cr2 and Cr3": "4 O at 1.62 to 1.68 Å [CrO₄ tetrahedron]", "O1 and O6": "1 Cr at 1.68 Å and 2 Y at 2.34 to 2.39 Å", "O2, O3, O4, O5, O7, O8, O9, O10, O11 and O12": "1 Cr at 1.62 to 1.64 Å and 1 Y at 2.23 to 2.35 Å"}, "shortest_distances_of_other_pairs_Å": {"Y–Cr": 3.46, "Y–Y": 3.84}, "lowest_mixture_of_other_formulas": [{"formula": "YCrO4", "space_group": "C222", "share_of_atoms": 0.706, "formation_energy_eV_per_atom": -2.837, "structure_is_from": "the Materials Project"}, {"formula": "Cr5O12", "space_group": "Pbcn", "share_of_atoms": 0.2, "formation_energy_eV_per_atom": -1.969, "structure_is_from": "the Materials Project"}, {"formula": "O2", "space_group": "C2/m", "share_of_atoms": 0.094, "formation_energy_eV_per_atom": -0.028, "structure_is_from": "the Materials Project"}], "energy_above_that_mixture_meV_per_atom": -91}, "structure": {"cell": {"a": 9.98, "b": 10.017, "c": 10.318}, "sites": [["Y", "4c", 0.0103, 0.1923, 0], ["Y", "4c", 0.1924, 0.5066, 0.4723], ["Cr", "4c", 0.0038, 0.7892, 0.3783], ["Cr", "4c", 0.2096, 0.5135, 0.093], ["Cr", "4c", 0.2394, 0.7591, 0.7355], ["O", "4c", 0.0071, 0.3704, 0.4272], ["O", "4c", 0.023, 0.203, 0.2231], ["O", "4c", 0.1085, 0.1218, 0.4528], ["O", "4c", 0.123, 0.8254, 0.8264], ["O", "4c", 0.1194, 0.3959, 0.0289], ["O", "4c", 0.1299, 0.9942, 0.0472], ["O", "4c", 0.1546, 0.8395, 0.412], ["O", "4c", 0.1492, 0.1885, 0.8292], ["O", "4c", 0.1626, 0.6611, 0.045], ["O", "4c", 0.1723, 0.6479, 0.6399], ["O", "4c", 0.1909, 0.3749, 0.6463], ["O", "4c", 0.1991, 0.5088, 0.2498]], "relaxed_in": "r²SCAN", "before_relaxation": {"source": "a guess, made by putting other elements into another crystal's structure, and relaxing or resizing it with learned potentials", "space_group": "Pba2", "cell": {"a": 10.134, "b": 10.146, "c": 10.348}, "sites": [["Y", "4c", 0.0046, 0.192, 0], ["Y", "4c", 0.1918, 0.5028, 0.4713], ["Cr", "4c", 0.0007, 0.7887, 0.3783], ["Cr", "4c", 0.2108, 0.5062, 0.0924], ["Cr", "4c", 0.2443, 0.754, 0.7357], ["O", "4c", 0.0036, 0.3705, 0.4268], ["O", "4c", 0.0122, 0.2034, 0.222], ["O", "4c", 0.1226, 0.1323, 0.4442], ["O", "4c", 0.129, 0.818, 0.8276], ["O", "4c", 0.1303, 0.3819, 0.0329], ["O", "4c", 0.1299, 0.9972, 0.045], ["O", "4c", 0.142, 0.8502, 0.4239], ["O", "4c", 0.1432, 0.1893, 0.8301], ["O", "4c", 0.1523, 0.6474, 0.0401], ["O", "4c", 0.1809, 0.6401, 0.6415], ["O", "4c", 0.1904, 0.3681, 0.6429], ["O", "4c", 0.202, 0.5038, 0.2495]]}}, "notes_on_the_results": {"notes": ["DFT reaches this structure both by itself and after a learned potential has taken the relaxation's first steps. No distortion of lower symmetry was looked for, except any that an order of spins or orbitals brings, so the crystal may be unstable against one.", "Through its 7 O, each Y shares an edge with 1 Y, and corners with 7 Cr. Through their 4 O, Cr1 and Cr2 each share corners with 5 Y. Through its 4 O, Cr3 shares corners with 4 Y.", "The formation energy is relative to hcp Y (ferromagnetic in r²SCAN, unlike the real metal; the moments lower that metal by about 40 meV per Y atom), antiferromagnetic bcc Cr and O₂ molecules.", "Another structure of this formula, one from the Materials Project in space group Fddd, lies 12 meV per atom above the crystal.", "The relaxed crystal is itself among the listed phases, one built by analogy with a form of Y₂Mo₃O₁₂.", "No moments survive from a start with parallel spins.", "The band gap is indirect, from a point near k = (0, 0.31, 0.5) to Γ. The least direct gap lies at Γ. Here k is in the reciprocal axes of the conventional cell."]}, "run_times": {"relaxation_and_ground_state": ["The learned potential PET-OMat, first guess at the structure, which DFT may not use (68 atoms): 17 s on 4 vCPUs (AMD EPYC).", "r²SCAN single point, 3 runs (68 atoms): from 46 s (36 k-points) to 1.9 min (3×3×3 k-mesh, spin-polarised) on 16 vCPUs (Intel Xeon), summing to 4.1 min.", "r²SCAN relaxation, 2 runs (68 atoms): 28 s (8 k-points, 6 steps) and 2.0 min (3×3×3 k-mesh, 8 steps) on 16 vCPUs (Intel Xeon).", "r²SCAN single point with band energies, 2 runs (68 atoms, 3×3×3 k-mesh): 65 s (bands at 14 k-points) and 2.0 min (bands at 47 k-points) on 16 vCPUs (Intel Xeon).", "Together these used 2.6 vCPU-hours."]}}